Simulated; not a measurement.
{"formula": "Na2Mg2RuH8", "space_group": "Pbam", "property": "Seebeck coefficient against doping and temperature", "of": {"carriers": "holes"}, "method": {"name": "Boltzmann equation at a constant relaxation time, on HSE06's bands with spin–orbit coupling, as our own script fitted them to its levels and r²SCAN's", "program": "The DFT code and BoltzTraP2 26.3.1", "known_error": "In our only tests with gaps over 1 eV in r²SCAN, on three oxides and TiCoSb, whose gaps reach 2.2 eV, it fell short of all 14 measured coefficients, typically by a third. Our checks add no k-points between the lines that a note describes, so a value can occasionally be off by several times what they show, above all where many bands cross near an edge, as in a supercell."}, "notes": ["Each mass is that of one parabolic band with as many holes and the same conductivity or Seebeck coefficient.", "The values without an axis are for grains of all orientations side by side.", "While one sign of carrier conducts, the coefficient depends on how the relaxation time changes with energy, and not on its length. The second set of values has scattering in proportion to the density of states, which in doped crystals missed measurements by more, nearly always falling short, and sometimes had the wrong sign.", "The highest power factor is sought among the dopings of 10¹⁷ to 10²¹ per cm³ that give the coefficient the carriers' own sign, and leave the Fermi level within 0.5 eV of the gap.", "Doping only moves the Fermi level in the static crystal's bands, which is crude at 10²¹ per cm³. Phonon drag and polarons are left out, and whether the crystal can be so doped or so heated isn't calculated.", "The remaining notes are on the crystal's structure and ground state.", "The gap in r²SCAN is typically 20 to 30% too narrow, by our tests."], "values": {"net_doping_per_cm3": [1e+18, 1e+19, 1e+20, 1e+21], "seebeck_coefficient_microvolt_per_K": {"300 K": [680, 482, 285, 101], "600 K": [746, 547, 349, 153], "900 K": [786, 587, 389, 192]}, "seebeck_coefficient_with_scattering_by_density_of_states_microvolt_per_K": {"300 K": [642, 444, 248, 64], "600 K": [707, 509, 311, 113], "900 K": [750, 552, 353, 155]}, "seebeck_coefficient_by_axis_microvolt_per_K": {"a": {"300 K": [692, 493, 296, 106], "600 K": [749, 551, 352, 154], "900 K": [788, 590, 392, 194]}, "b": {"300 K": [675, 477, 280, 96], "600 K": [743, 544, 346, 151], "900 K": [777, 579, 380, 181]}, "c": {"300 K": [681, 483, 286, 103], "600 K": [747, 548, 350, 154], "900 K": [794, 595, 397, 202]}}, "conductivity_over_relaxation_time_1e18_per_ohm_m_s": {"300 K": [0.0064, 0.064, 0.64, 5.8], "600 K": [0.0045, 0.045, 0.44, 3.8], "900 K": [0.0029, 0.029, 0.29, 2.5]}, "conductivity_over_relaxation_time_by_axis_1e18_per_ohm_m_s": {"a": {"300 K": [0.0038, 0.038, 0.38, 3.8], "600 K": [0.0028, 0.028, 0.28, 2.4], "900 K": [0.0019, 0.018, 0.18, 1.6]}, "b": {"300 K": [0.0084, 0.084, 0.83, 7.3], "600 K": [0.0057, 0.057, 0.56, 4.8], "900 K": [0.0036, 0.036, 0.36, 3.1]}, "c": {"300 K": [0.0071, 0.071, 0.71, 6.5], "600 K": [0.005, 0.05, 0.5, 4.2], "900 K": [0.0033, 0.033, 0.33, 2.9]}}, "fermi_level_below_the_valence_band_top_eV": {"300 K": [-0.14, -0.08, -0.02, 0.07], "600 K": [-0.35, -0.23, -0.11, 0.03], "900 K": [-0.58, -0.4, -0.22, -0.03]}, "conductivity_mass_in_electron_masses": {"300 K": [4.4, 4.4, 4.4, 4.8], "600 K": [6.2, 6.2, 6.3, 7.4], "900 K": [9.6, 9.6, 9.7, 11]}, "seebeck_mass_in_electron_masses": {"300 K": [4.3, 4.3, 4.2, 3.6], "600 K": [3.5, 3.5, 3.5, 3.1], "900 K": [3.2, 3.2, 3.2, 3.0]}, "highest_power_factor_over_relaxation_time_1e10_W_per_m_K2_s": {"300 K": 7.4, "600 K": 9.4, "900 K": 9.3}, "doping_at_that_power_factor_per_cm3": {"300 K": 4e+20, "600 K": 7e+20, "900 K": 1e+21}, "seebeck_coefficient_at_that_power_factor_microvolt_per_K": {"300 K": 165, "600 K": 188, "900 K": 195}, "gap_of_these_bands_eV": 4.2}, "structure": {"cell": {"a": 5.337, "b": 11.005, "c": 4.619}, "sites": [["Na", "4g", 0.0016, 0.3595, 0], ["Mg", "4h", 0.041, 0.868, 0.5], ["Ru", "2a", 0, 0, 0], ["H", "4g", 0.0394, 0.847, 0], ["H", "4h", 0.1434, 0.2808, 0.5], ["H", "8i", 0.2264, 0.0137, 0.2528]], "relaxed_in": "r²SCAN", "starting_structure": "a calculated one from the Materials Cloud three-dimensional crystals database, as copied in the data set Massive Atomic Diversity"}, "ground_state": {"method": "r²SCAN", "program": "dft", "energy_above_hull_meV_per_atom": 0, "magnetic_order": "none"}, "notes_on_the_results": {"notes": ["The bands are r²SCAN's, corrected by a fit to HSE06's own levels at 38 k-points. Near the edges the fit misses a point that is left out of it by about 2 meV, on average.", "The bands have a gap of 4.20 eV, against a gap of 3.18 eV in r²SCAN with spin–orbit coupling.", "Within 0.3 eV of their top, the valence bands have maxima at Γ (one valley), at the zone-boundary point k = (0.5, 0, 0) (one valley, 0.17 eV lower) and at the zone-boundary point k = (0.5, 0, 0.5) (one valley, 0.22 eV lower). Here k is in the reciprocal axes of the conventional cell. Valleys with a barrier of under 15 meV between them count as one. Where two bands cross, the interpolation can make the crossing look like a valley.", "The sums count the calculated bands' states within 1.2 eV of the band edges, with BoltzTraP2's limit on the Fermi function's argument (fd._FD_XMAX) set to 60. For the second set, our script finds the mean squared velocity at each energy in bins of 0.005 meV, on up to eight randomly shifted k-meshes.", "BoltzTraP2 interpolated the bands from 396 k-points that symmetry leaves distinct, and misses further points near the edges by about 2 meV. The crystal's lattice planes lie up to 11.0 Å apart, so each k-point near a band edge was put on a line of 12 across the zone, at right angles to those planes. As a check, the sums were repeated with lines of half as many, and with a Fourier series that is smoother from one line to the next, each time with other random shifts. That changes the given tables of Seebeck coefficients and conductivities by 5% or less, with a coefficient's size taken as at least 86 μV/K and at most 500."]}, "run_times": {"this_property": ["r²SCAN+SOC single point with band energies, 6 runs (26 atoms, 40 k-points): from 11 s (bands at 7 k-points) to 28 s (bands at 105 k-points) on 16 vCPUs, summing to 1.8 min.", "Gaussian-process model of a hybrid's correction to the bands, 3 runs: 1 to 2 s each on 4 vCPUs (AMD EPYC), summing to 4 s.", "HSE06+SOC single point with band energies, 2 runs (26 atoms, 18 k-points, light settings): 95 s (bands at 12 k-points) and 2.3 min (bands at 18 k-points) on 16 vCPUs (AMD EPYC).", "r²SCAN+SOC single point with band energies, 2 runs (26 atoms, 40 k-points, bands at 98 k-points): 64 to 68 s each on 16 vCPUs (Intel Xeon).", "BoltzTraP2, band interpolation and Boltzmann transport, 3 runs (26 atoms, 14 bands): from 12 s (283 irreducible k-points) to 19 s (396 irreducible k-points) on 4 vCPUs (AMD EPYC), summing to 46 s.", "BoltzTraP2, band interpolation and search for valleys (26 atoms, 14 bands, 206 irreducible k-points): 3 s on 4 vCPUs (AMD EPYC).", "Together these used 2.2 vCPU-hours."]}}